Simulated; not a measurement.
{"formula": "Tl2PaSn2S6", "space_group": "C2/m", "property": "Bader charges", "method": {"name": "r²SCAN+rVV10, with Bader's analysis of the density", "program": "our DFT code", "known_error": "In our tests on over 100 crystals, our DFT code's and VASP's mean charges of an element differed by 0.01 e in the median, and by about 0.3 e at most, in perchlorates, where our DFT code's match a calculation with all the electrons."}, "notes": ["A Bader charge is not an oxidation state: in a salt it's usually smaller, and in an alloy it also counts how the atoms share the space.", "Our own script averages the atoms' charges, and gives any maximum of the density on a bond between two like atoms of a non-metal or metalloid to those atoms.", "Electrons between the atoms, as in an electride, count as an atom's unless the density has a maximum there.", "The values leave out spin–orbit coupling.", "The remaining notes are on the crystal's structure and ground state.", "Few compounds of Pa have been made, so a missing competing phase is likelier than usual."], "structure": {"cell": {"a": 6.996, "b": 11.984, "c": 7.711, "beta": 107.8}, "sites": [["Tl", "4g", 0, 0.1707, 0], ["Pa", "2c", 0, 0, 0.5], ["Sn", "4h", 0, 0.3324, 0.5], ["S", "4i", 0.2462, 0, 0.2975], ["S", "8j", 0.2259, 0.1607, 0.6969]], "relaxed_in": "r²SCAN+rVV10", "starting_structure": "a calculated one from the Alexandria database"}, "values": {"mean_charges_e": {"Tl": 0.63, "Pa": 2.28, "Sn": 1.23, "S": -1.0}, "mean_basin_volumes_Å3": {"Tl": 31.5, "Pa": 19.0, "Sn": 20.0, "S": 29.7}}, "ground_state": {"method": "r²SCAN+rVV10", "program": "our DFT code", "energy_above_hull_meV_per_atom": 51, "magnetic_order": "none"}, "notes_on_the_results": {"notes": ["The basins leave out 3% of the cell, where the density is under 0.001 electrons per bohr³.", "The remaining notes are on the crystal's structure and ground state.", "The ground state's Fermi level lies about 0.2 eV below a gap of about 0.9 eV, with 1 hole between them for every 11 atoms."]}, "run_times": {"this_property": ["Our DFT code, r²SCAN+rVV10 single point with Bader charges (11 atoms, 294 k-points): 21 s on 16 vCPUs (Intel Xeon)."]}}